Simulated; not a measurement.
{"formula": "VS2", "space_group": "R-3m", "property": "magnetic ordering temperature, exchange couplings and magnons", "method": {"name": "r²SCAN linear response, with a classical Monte Carlo", "program": "The DFT code and UppASD 6.0.2"}, "notes": ["The spins are turned slightly, with all the electrons free to relax, and the energy is mapped on E = −Σ J e·e over pairs of unit vectors, so a positive J favours parallel spins.", "The Curie–Weiss temperature is much rougher than an ordering temperature, and can have the wrong sign where couplings compete.", "A coupling's neighbours are the number of such pairs that an atom of its first site has, on average.", "The remaining notes are on the crystal's structure and ground state.", "r²SCAN+rVV10 can give a metal moments that are too large, or that the real one lacks, and can choose the wrong order."], "caution": "Some of these results are doubtful; see the notes after them.", "structure": {"cell": {"a": 3.247, "c": 17.826}, "sites": [["V", "3a", 0, 0, 0], ["S", "6c", 0, 0, 0.2533]], "relaxed_in": "r²SCAN+rVV10", "starting_structure": "a calculated one from the Alexandria database"}, "values": {"curie_temperature_K": 334, "mean_field_temperature_K": 536, "curie_weiss_temperature_K": 536, "model_keeps_the_order": true, "magnon_bandwidth_meV": 436, "spin_wave_stiffness_meV_Å2": 559, "exchange_stiffness_pJ_per_m": 4.1, "mean_spins_with_what_they_induce_μB": {"V": 0.99}, "chief_couplings": [{"pair": "V–V", "distance_Å": 3.25, "neighbours": 6, "J_meV": 25.3}, {"pair": "V–V", "distance_Å": 5.62, "neighbours": 6, "J_meV": -1.9}, {"pair": "V–V", "distance_Å": 6.23, "neighbours": 6, "J_meV": 0.9}, {"pair": "V–V", "distance_Å": 6.49, "neighbours": 6, "J_meV": -2.1}, {"pair": "V–V", "distance_Å": 8.59, "neighbours": 12, "J_meV": -1.1}, {"pair": "V–V", "distance_Å": 12.99, "neighbours": 6, "J_meV": 1.4}]}, "ground_state": {"method": "r²SCAN+rVV10", "program": "dft", "energy_above_hull_meV_per_atom": 34, "magnetic_order": "ferromagnetic", "kind_of_order_is_decided_in_this_method": false}, "notes_on_the_results": {"notes": ["In this calculation it is a metal.", "All of one atom's couplings add up to: V +139 meV. The model fades them out between 12 and 24 Å, and each sum is of the faded ones, though the chief couplings are given whole.", "In the model this order is stable against every small turn, so no spiral, canting or other order lies lower.", "Moments this small change their size as they turn, which the model leaves out, so the temperatures may be wrong by a factor of two or more.", "The magnons are from linear spin-wave theory without anisotropy. Their stiffness is the geometric mean of three principal values that run from 110 to 1300 meV Å². The higher magnons would be broadened by the electrons' spin flips. The model holds these small moments at a fixed size, so its magnons may be far off.", "The response is on a k-mesh of 1,728 points, with a smearing of 0.1 eV.", "A metal's distant couplings converge slowly. In our test on 142 metals of up to 16 atoms, by the force theorem, a k-mesh 1.5 times as fine, with the couplings faded out by 36 Å, changed the mean-field temperature by a median 1%. It changed those stiffnesses and magnon speeds that we would give as values by a median 3%, and one in ten by over 14%, and it reversed the order's stability against small turns in 9 of the metals.", "The remaining notes are on the crystal's structure and ground state.", "Another structure of this formula, one from the Materials Project in space group P6_3/mmc, lies 20 meV per atom below the crystal.", "The magnetic order is undecided, since the lowest states are too close to rank with confidence.", "The V ions lie on a symmetry axis and, by a rough count from the net moment, may have their d level partly filled, and no run started from a Jahn–Teller distortion that alternates from ion to ion. So r²SCAN+rVV10 could have missed a gap that needs such a distortion, or an order of the orbitals or charges.", "The ground state's bands, in r²SCAN+rVV10, touch or overlap only slightly, and that functional can close a real gap."]}, "run_times": {"this_property": ["r²SCAN single point (3 atoms, 338 k-points, spin-polarised, light settings): 5 s on 4 vCPUs (AMD EPYC).", "r²SCAN single point with exchange couplings (3 atoms, 1,728 k-points, spin-polarised): 2.0 min on 4 vCPUs (Intel Xeon).", "UppASD, classical Heisenberg Monte Carlo temperature scan with the model's ground state and spin waves (1 spin and 517 couplings per cell, supercells of some thousands of spins): 8.9 min on 2 vCPUs (AMD EPYC).", "Together these used 26 vCPU-minutes."]}}